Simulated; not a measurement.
{"formula": "K2CdMnBr6", "space_group": "P2_1/c", "property": "Bader charges", "method": {"name": "r²SCAN+U+rVV10 (U = 1.7 eV on Mn), with Bader's analysis of the density", "program": "our DFT code", "known_error": "In our tests on over 100 crystals, our DFT code's and VASP's mean charges of an element differed by 0.01 e in the median, and by about 0.3 e at most, in perchlorates, where our DFT code's match a calculation with all the electrons."}, "notes": ["A Bader charge is not an oxidation state: in a salt it's usually smaller, and in an alloy it also counts how the atoms share the space.", "Our own script averages the atoms' charges, and gives any maximum of the density on a bond between two like atoms of a non-metal or metalloid to those atoms.", "The remaining notes are on the crystal's structure and ground state.", "In our tests on five chlorides and bromides, the gap in r²SCAN with a U was up to 1.5 eV too narrow.", "r²SCAN+U+rVV10 can choose the wrong magnetic order, or give one to a crystal that really has none."], "values": {"mean_charges_e": {"K": 0.85, "Cd": 1.1, "Mn": 1.37, "Br": -0.69}, "mean_basin_volumes_Å3": {"K": 21.2, "Cd": 17.0, "Mn": 12.3, "Br": 36.8}}, "structure": {"cell": {"a": 7.262, "b": 7.65, "c": 12.797, "beta": 124.61}, "sites": [["K", "4e", 0.2795, 0.0817, 0.7504], ["Cd", "2a", 0, 0, 0], ["Mn", "2d", 0.5, 0, 0.5], ["Br", "4e", 0.1604, 0.0111, 0.2539], ["Br", "4e", 0.2399, 0.6911, 0.0447], ["Br", "4e", 0.3577, 0.1991, 0.0449]], "relaxed_in": "r²SCAN+U+rVV10 (U = 1.7 eV on Mn)", "starting_structure": "a calculated one from the Alexandria database"}, "ground_state": {"method": "r²SCAN+U+rVV10", "program": "our DFT code", "energy_above_hull_meV_per_atom": 25, "magnetic_order": "antiferromagnetic"}, "run_times": {"this_property": ["Our DFT code, r²SCAN+U+rVV10 single point with Bader charges (20 atoms, 72 k-points, spin-polarised): 76 s on 16 vCPUs (Intel Xeon)."]}}